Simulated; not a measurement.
{"material": "amorphous SiO₂/largely crystalline HfO₂ with an oxide layer of 75% Ba and 25% Y", "family": "dipole layers between amorphous silica and largely crystalline hafnia", "design": {"dopant": "Ba", "codopant": "Y", "share": 25}, "added_cations_1e14_per_cm2": {"Ba": 5.44, "Y": 1.81}, "method": "Learned potentials made this structure. NEP89 quenched the two films, and PET-MAD relaxed them, and then, with every mass set to 25 u, melted the middle of the stack at 5000 K, held it at 3200 K for 4.5 ps, cooled it to 1400 K in 9 ps and then to 100 K, and relaxed it. r²SCAN at 500 eV (PAW, Γ point, dipole correction) then relaxed it for up to 12 steps, towards 0.12 eV/Å. Atoms tagged 0 stayed where the potentials put them, and those tagged 2 moved as one body. The undoped stacks' and crystalline oxides' values were calculated beforehand in the DFT code, with the same PAW files. A threshold shift is the vacuum step of a blank, which is the same stack with a layer of HfO₂, less this stack's.", "check_against_measurements": "This method missed its check: for six elements, differences between mean shifts were 0.32 V off, where 0.25 was allowed and predicting no change gives 0.44. That supports a large change's direction, and not its size. The other quantities are unchecked. No measured shift was compared for Ba. Measured with Y alone, in other stacks: −0.14 V for 0.1 nm of its oxide, and −0.22 V for 0.7 nm (Zheng et al., IEEE Transactions on Electron Devices, 2022).", "limits": "There is no silicon channel, gate metal or fixed charge, and the layer was put at the interface by hand. The potentials have no explicit long-range electrostatics. PET-MAD's energies favour large dipoles more than r²SCAN's do, so it probably exaggerates differences between layers. The slab's free faces can set its gap. The melt's height is fixed by an assumed volume for each oxide, which the added thickness mostly repeats.", "note": "This is one small glass. Its step scatters from glass to glass by 0.6 to 1.2 V, depending on the layer, so only the mean of many is a prediction. A state's shares are as the DFT code divides it among the atoms, and another division would give other shares.", "zero_of_the_shifts": "The blank only adds HfO₂ to HfO₂, which should shift nothing, yet its vacuum step lies 0.26 ± 0.05 V from that of the stack with no layer, for an unknown cause. So the zero of these shifts is unsure by about that much, and those from the blank were mostly more negative than the measured ones.", "threshold_shift_of_all_cells_V": {"mean": -1.22, "standard_error": 0.086, "cells": 128, "mean_from_the_stack_with_no_layer": -0.955}, "r2SCAN": {"vacuum_step_hafnia_less_silica_eV": 0.773, "slab_gap_eV": 3.376, "highest_filled_state_shares": {"Si": 0.0, "O": 0.95, "Hf": 0.04, "Ba": 0.01, "Y": 0.0}, "lowest_empty_state_shares": {"Si": 0.3, "O": 0.66, "Hf": 0.0, "Ba": 0.03, "Y": 0.0}, "threshold_shift_V": -1.624, "largest_force_left_eV_per_angstrom": 0.076, "dopants": {"Ba": {"effective_coordination_number": 5.6, "oxygen_bond_angstrom": 2.71, "share_of_its_oxygens_on_Si": 0.62, "share_of_its_oxygens_on_Hf": 0.38}, "Y": {"effective_coordination_number": 4.83, "oxygen_bond_angstrom": 2.226, "share_of_its_oxygens_on_Si": 0.6, "share_of_its_oxygens_on_Hf": 0.3}}, "Si_O_Si_bridges": 42, "oxygens_on_one_Si": 12, "O_O_bonds": 0}, "structure_from_the_learned_potentials": {"cell_angstrom": [10.5, 10.5, 30.0], "elements": "Si O Si O O O O O O Si O O O O Si Si O Si O Si O O O O Si O Si Si O O Si O O Si Si Si O O O Si O Si O O O Si Si Si Si O O O O O O O O O O O Si Si O O Si O O Si O O O O O O O Hf Hf O O Hf O O O Hf O O Hf O Hf O O Hf O Hf O O Hf Hf O O Hf O O Hf O O O O Hf Hf Hf O O O O O Hf O Hf O O O O O O O O Hf Hf O O O Hf Hf Hf O O O O O O Hf Hf O O Ba O O O Y Ba Ba O O Ba O Y O Ba O Ba", "tags": "00010100001101010001111001111001111101100101001000011001000111011110001111212111112121212121211111221211212122221112212222211211122122121222122211111111111111111", "positions_angstrom": [[9.522, 5.212, 6.662], [1.116, 10.161, 7.872], [8.882, 2.516, 6.655], [2.799, 9.401, 12.038], [2.77, 6.05, 5.829], [8.48, 10.15, 16.703], [8.828, 3.955, 5.878], [6.67, 3.954, 9.228], [2.35, 8.626, 5.947], [1.227, 9.735, 6.282], [2.811, 9.744, 14.851], [0.259, 5.116, 12.221], [7.623, 1.512, 6.388], [4.259, 8.436, 10.17], [9.323, 7.994, 6.601], [3.382, 4.566, 9.41], [2.025, 3.406, 5.567], [4.542, 7.228, 9.112], [2.175, 1.933, 7.617], [6.153, 3.051, 12.667], [8.536, 0.871, 11.081], [0.176, 1.211, 9.487], [6.263, 4.636, 12.39], [5.944, 7.46, 8.293], [6.15, 8.318, 6.913], [1.372, 4.601, 17.054], [1.756, 0.234, 15.549], [10.477, 8.061, 9.606], [2.734, 0.26, 9.811], [8.635, 5.38, 8.029], [1.447, 2.0, 6.16], [7.599, 2.376, 13.034], [5.806, 2.327, 11.21], [7.805, 0.797, 12.636], [9.475, 5.601, 11.42], [1.903, 5.001, 12.041], [1.71, 0.561, 5.439], [4.132, 3.149, 9.6], [7.207, 5.472, 14.777], [3.375, 7.465, 6.397], [9.518, 6.581, 5.819], [9.264, 0.347, 15.444], [7.717, 8.217, 6.494], [4.482, 5.758, 9.713], [3.365, 7.484, 8.023], [2.111, 4.739, 6.543], [2.78, 9.207, 10.483], [8.258, 4.146, 9.004], [6.875, 0.624, 7.554], [3.033, 4.495, 7.838], [9.944, 7.774, 8.107], [8.623, 0.201, 13.921], [2.135, 4.818, 10.378], [5.924, 9.937, 7.006], [8.842, 2.826, 8.252], [9.648, 9.352, 10.131], [4.935, 7.755, 5.942], [0.576, 4.932, 7.041], [10.242, 9.147, 5.913], [1.554, 8.306, 9.882], [9.248, 0.369, 9.708], [5.687, 2.713, 9.643], [5.98, 1.523, 8.546], [9.879, 6.867, 10.488], [6.896, 5.868, 13.269], [8.93, 4.408, 10.447], [6.528, 10.375, 12.422], [1.67, 0.915, 8.77], [10.326, 1.927, 6.283], [8.086, 10.448, 8.399], [5.165, 2.745, 13.884], [8.279, 6.214, 12.356], [6.668, 1.07, 18.822], [10.331, 9.143, 18.79], [1.475, 4.641, 24.556], [1.529, 10.354, 19.208], [8.48, 6.086, 23.026], [10.211, 6.338, 18.916], [8.446, 8.842, 20.392], [10.262, 7.763, 20.372], [10.043, 3.774, 18.771], [1.422, 1.084, 20.874], [6.723, 2.25, 22.55], [10.178, 2.43, 20.423], [1.468, 2.198, 24.494], [6.849, 6.344, 18.872], [3.224, 3.493, 24.132], [1.495, 6.331, 20.85], [6.725, 3.5, 24.137], [6.944, 3.81, 18.804], [4.978, 9.892, 24.553], [3.259, 2.537, 20.436], [10.222, 7.493, 22.535], [3.233, 7.662, 20.391], [8.491, 1.044, 20.738], [1.524, 8.849, 20.632], [8.446, 10.24, 18.846], [4.972, 10.31, 19.333], [6.728, 10.22, 22.74], [8.481, 9.898, 24.551], [6.79, 2.422, 20.378], [3.228, 4.964, 22.741], [3.134, 6.391, 18.793], [6.707, 7.718, 20.37], [10.224, 10.219, 22.729], [4.971, 6.326, 20.776], [3.223, 2.243, 22.545], [1.415, 3.58, 20.532], [4.978, 0.835, 23.031], [10.228, 8.747, 24.119], [1.476, 0.832, 23.018], [10.217, 2.247, 22.539], [3.291, 9.088, 18.8], [3.319, 1.105, 19.054], [8.473, 6.369, 20.924], [8.476, 2.205, 24.502], [4.978, 6.083, 23.029], [5.072, 3.552, 20.547], [3.229, 8.746, 24.123], [6.738, 7.498, 22.544], [3.231, 7.492, 22.54], [3.23, 10.216, 22.732], [4.972, 4.644, 24.561], [1.91, 1.824, 15.244], [3.725, 7.048, 15.42], [1.477, 7.45, 24.488], [5.063, 1.065, 20.928], [1.488, 5.022, 19.057], [8.505, 5.055, 19.386], [8.488, 7.454, 24.501], [6.727, 4.971, 22.747], [5.925, 7.181, 13.118], [8.476, 0.839, 23.024], [1.477, 6.078, 23.022], [4.999, 4.971, 18.997], [4.971, 2.201, 24.506], [10.285, 1.191, 18.79], [4.983, 7.451, 24.499], [8.477, 4.648, 24.558], [10.227, 4.965, 22.737], [4.984, 8.861, 20.722], [6.733, 8.748, 24.129], [10.223, 3.494, 24.128], [1.479, 9.892, 24.543], [1.672, 0.193, 17.176], [1.81, 7.778, 16.8], [8.494, 3.629, 20.82], [3.248, 3.865, 18.891], [5.185, 4.881, 17.041], [3.72, 7.916, 13.514], [3.214, 1.378, 12.827], [3.29, 4.452, 15.216], [2.599, 6.333, 12.626], [9.366, 1.934, 15.85], [7.085, 8.433, 11.125], [2.424, 3.702, 12.772], [0.559, 2.525, 17.026], [0.238, 10.168, 15.177], [6.109, 7.241, 16.411], [6.573, 9.063, 18.695], [6.926, 3.157, 16.079]]}, "structure_after_r2SCAN": {"cell_angstrom": [10.5, 10.5, 30.0], "elements": "Si O Si O O O O O O Si O O O O Si Si O Si O Si O O O O Si O Si Si O O Si O O Si Si Si O O O Si O Si O O O Si Si Si Si O O O O O O O O O O O Si Si O O Si O O Si O O O O O O O Hf Hf O O Hf O O O Hf O O Hf O Hf O O Hf O Hf O O Hf Hf O O Hf O O Hf O O O O Hf Hf Hf O O O O O Hf O Hf O O O O O O O O Hf Hf O O O Hf Hf Hf O O O O O O Hf Hf O O Ba O O O Y Ba Ba O O Ba O Y O Ba O Ba", "tags": "00010100001101010001111001111001111101100101001000011001000111011110001111212111112121212121211111221211212122221112212222211211122122121222122211111111111111111", "positions_angstrom": [[9.522, 5.212, 6.662], [1.116, 10.161, 7.872], [8.882, 2.516, 6.655], [2.768, 9.329, 12.0], [2.77, 6.05, 5.829], [8.909, 9.862, 16.449], [8.828, 3.955, 5.878], [6.67, 3.954, 9.228], [2.35, 8.626, 5.947], [1.227, 9.735, 6.282], [3.224, 9.606, 14.603], [0.312, 5.012, 12.221], [7.623, 1.512, 6.388], [4.292, 8.455, 10.144], [9.323, 7.994, 6.601], [3.385, 4.544, 9.407], [2.025, 3.406, 5.567], [4.542, 7.228, 9.112], [2.175, 1.933, 7.617], [6.325, 2.991, 12.608], [8.534, 0.825, 11.005], [0.176, 1.211, 9.46], [6.423, 4.564, 12.27], [5.944, 7.46, 8.293], [6.15, 8.318, 6.913], [1.69, 4.339, 16.826], [2.105, -0.024, 15.337], [10.529, 8.037, 9.588], [2.753, 0.247, 9.78], [8.635, 5.38, 8.029], [1.447, 2.0, 6.16], [7.771, 2.312, 12.978], [5.904, 2.266, 11.173], [7.922, 0.726, 12.589], [9.578, 5.555, 11.387], [1.955, 4.885, 12.003], [1.71, 0.561, 5.439], [4.16, 3.142, 9.608], [7.399, 5.349, 14.643], [3.375, 7.465, 6.397], [9.518, 6.581, 5.819], [9.614, 0.133, 15.204], [7.717, 8.217, 6.494], [4.461, 5.758, 9.71], [3.365, 7.484, 8.023], [2.111, 4.739, 6.543], [2.792, 9.192, 10.452], [8.258, 4.146, 9.004], [6.875, 0.624, 7.554], [3.033, 4.495, 7.838], [9.944, 7.774, 8.107], [8.867, 0.04, 13.716], [2.101, 4.729, 10.325], [5.924, 9.937, 7.006], [8.842, 2.826, 8.252], [9.699, 9.327, 10.108], [4.935, 7.755, 5.942], [0.576, 4.932, 7.041], [10.242, 9.147, 5.913], [1.604, 8.292, 9.795], [9.27, 0.334, 9.667], [5.709, 2.706, 9.639], [5.98, 1.523, 8.546], [10.023, 6.804, 10.455], [7.033, 5.793, 13.174], [8.971, 4.388, 10.421], [6.594, 10.356, 12.456], [1.67, 0.915, 8.77], [10.326, 1.927, 6.283], [8.086, 10.448, 8.399], [5.362, 2.667, 13.824], [8.387, 6.22, 12.275], [7.079, 0.734, 18.538], [10.734, 8.787, 18.533], [1.899, 4.254, 24.274], [1.955, 9.991, 18.951], [8.904, 5.7, 22.744], [10.62, 6.012, 18.636], [8.857, 8.494, 20.136], [10.662, 7.406, 20.118], [10.442, 3.443, 18.543], [1.854, 0.72, 20.594], [7.147, 1.864, 22.268], [10.583, 2.079, 20.166], [1.892, 1.811, 24.211], [7.261, 6.007, 18.603], [3.647, 3.107, 23.85], [1.902, 5.964, 20.577], [7.149, 3.114, 23.854], [7.319, 3.476, 18.548], [5.402, 9.505, 24.27], [3.66, 2.154, 20.157], [10.646, 7.106, 22.253], [3.65, 7.315, 20.12], [8.904, 0.678, 20.444], [1.935, 8.48, 20.358], [8.866, 9.909, 18.615], [5.384, 9.952, 19.053], [7.152, 9.834, 22.457], [8.904, 9.512, 24.268], [7.186, 2.062, 20.11], [3.652, 4.578, 22.458], [3.524, 6.042, 18.532], [7.128, 7.371, 20.105], [10.648, 9.833, 22.446], [5.386, 5.964, 20.49], [3.646, 1.857, 22.262], [1.825, 3.208, 20.277], [5.402, 0.448, 22.748], [10.652, 8.36, 23.836], [1.899, 0.445, 22.735], [10.64, 1.86, 22.256], [3.706, 8.732, 18.533], [3.73, 0.754, 18.741], [8.897, 6.014, 20.644], [8.9, 1.818, 24.22], [5.402, 5.696, 22.747], [5.464, 3.183, 20.287], [3.653, 8.359, 23.84], [7.162, 7.112, 22.262], [3.655, 7.105, 22.258], [3.654, 9.83, 22.45], [5.396, 4.257, 24.278], [2.273, 1.582, 15.126], [3.839, 6.843, 15.246], [1.901, 7.064, 24.206], [5.473, 0.698, 20.638], [1.91, 4.679, 18.848], [8.902, 4.708, 19.124], [8.911, 7.068, 24.218], [7.151, 4.584, 22.464], [6.046, 7.087, 13.029], [8.9, 0.452, 22.742], [1.901, 5.691, 22.74], [5.394, 4.625, 18.783], [5.394, 1.814, 24.224], [10.704, 0.855, 18.526], [5.407, 7.064, 24.216], [8.901, 4.262, 24.275], [10.65, 4.578, 22.454], [5.402, 8.502, 20.444], [7.157, 8.362, 23.846], [10.647, 3.108, 23.846], [1.902, 9.505, 24.261], [1.996, -0.253, 16.92], [1.809, 7.386, 16.612], [8.885, 3.27, 20.548], [3.642, 3.503, 18.616], [5.532, 4.631, 16.817], [3.836, 7.786, 13.404], [3.463, 1.256, 12.736], [3.591, 4.269, 15.108], [2.664, 6.237, 12.486], [9.702, 1.712, 15.612], [7.169, 8.425, 11.128], [2.511, 3.572, 12.678], [0.896, 2.27, 16.81], [0.59, 9.998, 14.826], [6.25, 7.058, 16.29], [6.996, 8.72, 18.427], [7.241, 2.932, 15.925]]}, "run_times": ["melt and quench of 2 cells with the learned potential PET-MAD, 64 runs (161 atoms): 1,936 to 6,638 s each on 4 vCPUs (AMD EPYC, Intel Xeon).", "r²SCAN relaxation, 128 runs (161 atoms): 107 to 960 s each on 16 vCPUs (AMD EPYC, Intel Xeon).", "HSE06 single point, 4 runs (161 atoms): 423 to 945 s each on 16 vCPUs (AMD EPYC, Intel Xeon)."]}